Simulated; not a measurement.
{"formula": "Bi2Si2O7", "space_group": "C2/m", "property": "point defect", "of": {"defect": "P on Si's site"}, "method": {"name": "DD-RSH-CAM supercell at one k-point, with the atoms held where r²SCAN left them after a search in PBEsol, and corrected for its size", "program": "VASP 6.6.1, with our DFT code for the band gap and the permittivities, and pydefect 0.10.1 for the correction", "known_error": "Seventeen donors' levels were 0.19 eV from measured ones on average, but the six deeper than 0.1 eV were 0.4 off and the worst 1.7."}, "notes": ["Charges from +1 to −1 were calculated, in a supercell of 88 atoms whose images lie 10.8 Å apart. There, at one mean-value k-point, away from Γ, VASP relaxed twelve defect structures with PBEsol, and then, with r²SCAN, the best at each charge that the defect held. A relaxation stops, often at its first step in the second functional, once it is predicted to gain under 4 meV more in the first or 8 meV in the second, and that gain is counted. One that runs out of steps may have up to 50 meV left. The size correction (after Kumagai and Oba) uses a static permittivity of 11 to 26 by axis.", "Only the nearest neighbours are listed, so longer bonds may be left out.", "In our tests on nine oxides of Zn, Cd or main-group metals, DD-RSH-CAM's gap was always wider than the measured one, by 0.7 eV on average. So this gap may be too wide, and levels may lie nearer one edge or both than is given.", "The remaining notes are on the crystal's structure and ground state.", "With spin–orbit coupling a gap in r²SCAN is usually too narrow, so it needn't be nearer the real one than the gap without."], "caution": "Some of these results are doubtful; see the notes after them.", "values": {"host_band_gap_eV": 4.51, "stable_charges": [1, 0], "further_charges_may_be_stable": true, "transition_levels": [{"charges": "+1/0", "above_valence_band_eV": 3.87, "below_conduction_band_eV": 0.65}]}, "structure": {"cell": {"a": 7.093, "b": 9.271, "c": 4.714, "beta": 99.98}, "sites": [["Bi", "4g", 0, 0.306, 0], ["Si", "4i", 0.2185, 0, 0.4285], ["O", "2c", 0, 0, 0.5], ["O", "4i", 0.3692, 0, 0.7355], ["O", "8j", 0.2503, 0.1455, 0.251]], "relaxed_in": "r²SCAN", "starting_structure": "a calculated one, made by putting other elements into a structure from the Materials Project or the Crystallography Open Database and relaxing it with the learned potential PET-OMat"}, "ground_state": {"method": "r²SCAN", "program": "our DFT code", "energy_above_hull_meV_per_atom": 53, "magnetic_order": "none"}, "notes_on_the_results": {"notes": ["VASP then ran DD-RSH-CAM on three of the defect's structures and on the perfect cell, with the atoms held. Those are the states that were stable in r²SCAN or might become so, and the hybrid hasn't tested any other charge. The valence-band top is the perfect cell's highest level, moved by r²SCAN's step from its k-point to the true top, and the gap of 4.5 eV is DD-RSH-CAM's by our DFT code. These values leave out spin–orbit coupling, which narrows the ground state's gap by 0.46 eV. DD-RSH-CAM's share of exact exchange falls from 100% at short range to 25% at long range, which is the inverse of the crystal's electronic permittivity, and is half way between at 0.4 Å.", "As the Fermi level rises through the gap, the defect's charge goes from +1 to 0. (+1/0) lies 3.87 eV above the valence-band top and 0.65 eV below the conduction-band bottom. No negative state was found to be stable in the gap (but no starting structure put a second electron into the first one's distortion).", "Counting from the valence-band top, the study from r²SCAN's energies, in HSE06's gap of 3.5 eV, has (+1/0) at 2.73 eV. That puts (+1/0) 0.75 eV below HSE06's conduction-band bottom. That study's energy at a charge of 0 isn't plain r²SCAN's, whose self-interaction tends to spread a carrier. The trapped electron's energy is taken from its orbital, as calculated in the same structure without that carrier.", "At a charge of +1, it has 4 O at 1.52 to 1.57 Å, where Si had 4 O at 1.63 Å. At a charge of 0, with one unpaired electron and 81% of the atoms' spin on one Bi, it has 4 O at 1.50 to 1.58 Å, where Si had 4 O at 1.63 Å, and lies 0.5 Å off the site, and 2 O atoms have moved 0.9 to 1.1 Å off their sites.", "At a charge of 0, DD-RSH-CAM leaves a force of 0.8 eV/Å, net of any in the perfect cell, on an atom, so that state might gain up to some tenths of an eV by relaxing. With self-interaction taken out, the study in r²SCAN traps an electron 0.75 eV from the conduction-band bottom, at a charge of 0. Methods can differ by half an eV or more on such a carrier, even on one structure.", "The remaining notes are on the crystal's structure and ground state.", "Without spin–orbit coupling, a wide gap in r²SCAN of an oxide of Bi is typically within about 10% of the measured edge of absorption."]}, "run_times": {"this_property": ["Our DFT code, r²SCAN DFPT permittivity and Born charges with their ground state (11 atoms, 96 k-points, further k-points of its own for the field's response): 9 s on 16 vCPUs (AMD EPYC).", "Our DFT code, RPA@r²SCAN dielectric matrix at one q-point with its ground state (11 atoms, 3 k-points, 637 empty bands, 150 eV screening cutoff): 7 s on 16 vCPUs (AMD EPYC).", "Our DFT code, DD-RSH-CAM single point (11 atoms, 75 k-points): 38 s on 16 vCPUs (Intel Xeon).", "Our DFT code, DD-RSH-CAM's screened stand-in single point with band energies (11 atoms, 75 k-points, bands at 2 k-points): 64 s on 16 vCPUs (AMD EPYC).", "Our DFT code, r²SCAN single point (11 atoms, 75 k-points): 6 s on 4 vCPUs (Intel Xeon 6975P-C).", "Our DFT code, HSE06 single point with band energies (11 atoms, 75 k-points, bands at 2 k-points): 27 s on 16 vCPUs (AMD EPYC).", "Our DFT code, r²SCAN single point with band energies (11 atoms, 128 k-points, bands at 4 k-points): 7 s on 4 vCPUs (Intel Xeon 6975P-C).", "Our DFT code, r²SCAN DFPT Γ-point phonons, permittivity and Born charges with their ground state (11 atoms, 96 k-points, further k-points of its own for the field's response): 25 s on 16 vCPUs (AMD EPYC).", "pydefect, finite-size charge corrections, 20 runs: 2 to 3 s each on 4 vCPUs, summing to 44 s.", "Its runs, timed or not, include those on the perfect crystal, and the semilocal search for the defect's structures."]}}